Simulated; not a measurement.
{"property": "XPS core-level shifts at a defect", "host": "orthorhombic Si₂N₂O", "formula": "Si2N2O", "space_group": "Cmc2_1", "defect": "Ge on a site of Si", "symbol": "Ge_Si(-2)", "charge": -2, "series": ["Core-level shifts of Ge in orthorhombic Si₂N₂O", "Core-level shifts of the host's atoms around a guest on a site of Si in orthorhombic Si₂N₂O"], "method": "Every value is calculated by DFT, and not measured, in the plane-wave PAW program VASP 6.6.1. The cell has 160 sites, on a lattice from r²SCAN in our DFT code, with one mean-value k-point, a cutoff of 410 eV, a finer grid for the density than usual and the PAW files Ge_d_GW, N, O and Si_GW. The start is the lowest state of this charge in an earlier search of many sites, shapes and spins, in r²SCAN and HSE06. Its relaxation is in the meta-GGA r²SCAN, as a closed shell. That state's bonds, charges and core levels are used to choose at most three atoms, within 5.5 Å of the defect. On that structure, r²SCAN, the screened hybrid HSE06 and the GGA PBEsol give each one's binding energy as the difference of two total energies (ΔSCF), without and with a whole core hole. Its electron leaves the cell, the valence electrons relax, and the atoms and the other core electrons are held. The hole has no spin, and there is no spin–orbit coupling. Such an energy holds a constant of the PAW file, so only its shift is given, from a reference in the same supercell. Our own code aligns each cell with the perfect one by its far atoms' core levels, and takes out the potential of a charged defect's images, as Kumagai and Oba's point charges (Phys. Rev. B 89, 195205) in the crystal's calculated static permittivity. Bader charges are from critic2, with the smooth valence density summed in the whole density's basins, so they can differ from all-electron ones. The warm-ups start from neutral atoms' density, which in a charged cell draws a harmless warning from VASP's mixer (BRMIX).", "definitions": "A positive shift is to a higher binding energy. It's that between two peaks of one sample, with one Fermi level, in the limit of few defects. A defect that moves the Fermi level also moves all the peaks together, which isn't counted. A charged defect's own potential is counted, with no screening by free carriers or by a nearby defect of the other sign. The initial-state part is from the Kohn–Sham core level in the ground state, and the screening part is the rest, which is negative where the electrons screen the hole better than at the reference. The final state is the one that an SCF with a closed shell reached, and there are no satellites, widths or intensities. Few atoms lie beside a dilute defect, so a shift doesn't show that its peak could be seen. A small v is a vacancy.", "lab_check": "This method missed its lab check, whose mark was a mean miss of 25%. On 36 shifts of a host's atom with one or two known bonds changed, r²SCAN's mean miss was 0.63 eV, or 56% of the measured shifts' mean size (59% in HSE06 and 52% in PBEsol). Of the 34 that were measured at 0.3 eV or more, it gave 33 the right sign and 1 almost no shift, but it gave the smaller shift of Si–H in silicon the wrong sign. All are lines of O, C, Si, Ge or As, so no metal's line was checked, and none was measured at a lone defect in a bulk crystal. They are of the same bond at a surface, at an interface or in a film, where its strain, screening and charge differ. Our shift was too large in 13 of the 14 where our defect was charged (mostly O–H), and too small in 15 of the 22 where it was neutral. On 6 shifts between two forms of a guest, mostly in heavily doped or implanted samples, r²SCAN's mean miss was 2.55 eV (89%), with every sign right. Most of that miss is from two shifts in SiO₂ between forms of opposite charge, which it made about 2.5 times too large.", "known_error": "In our tests in r²SCAN, a cell about twice as large moved 35 shifts at 16 charged defects by a mean 0.02 eV (1.5% of their mean size) and at most 0.08, and 12 shifts at 6 neutral ones by a mean 0.04 eV (6%) and at most 0.15, at a deep defect in silicon. A cutoff of 600 eV with harder PAW files for the light elements moved 20 shifts by a mean 0.01 eV (0.7%). Like atoms' core levels in the perfect cells differ by up to 0.04 eV, and mostly by under 0.01, so a shift of under 0.1 eV means little. Searching 47 defects again, with three times the random moves, found a state that was over 0.1 eV lower at 5 of their 154 stable charges (3%), all in oxides.", "notes": ["In the search for starts, the same atoms had a lower state as another defect, so this one is metastable."], "lines": [{"line": "Ge 2p", "atom": "Ge1", "which": "the defect's own Ge", "neighbours_in_r²SCAN": "1 O at 1.83 Å and 2 N at 2.03 to 2.04 Å", "Bader_charge_in_r²SCAN_e": 1.21, "against": "the line of Ge_Si(0) in the same crystal", "shift_eV": {"r²SCAN": -3.19, "HSE06": -3.21, "PBEsol": -3.08}, "agreement_between_methods": "The three methods agree on the sign. They span 0.13 eV, or 4% of their mean size.", "parts_in_r²SCAN_eV": {"initial_state": -3.11, "screening": -0.08}, "alignment_and_images_included_in_r²SCAN_eV": -1.07, "reference_sites_in_r²SCAN": [{"neighbours": "1 O at 1.75 Å and 3 N at 1.81 to 1.82 Å", "Bader_charge_e": 2.29}]}, {"line": "O 1s", "atom": "O5", "which": "the O whose bonds the defect changes most, or one of several such, which is on or near a site of its own, 1.8 Å from the nearest part of the defect", "neighbours_in_r²SCAN": "1 Si at 1.60 Å and 1 Ge at 1.83 Å", "Bader_charge_in_r²SCAN_e": -1.5, "against": "the line of O in the perfect crystal", "shift_eV": {"r²SCAN": -2.96, "HSE06": -2.96, "PBEsol": -2.84}, "agreement_between_methods": "The three methods agree on the sign. They span 0.12 eV, or 4% of their mean size.", "parts_in_r²SCAN_eV": {"initial_state": -2.33, "screening": -0.63}, "alignment_and_images_included_in_r²SCAN_eV": -1.07, "reference_sites_in_r²SCAN": [{"neighbours": "2 Si at 1.63 Å", "Bader_charge_e": -1.65}]}, {"line": "N 1s", "atom": "N3", "which": "the N whose bonds the defect changes most, or one of several such, which is on or near a site of its own, 1.8 Å from the nearest part of the defect", "neighbours_in_r²SCAN": "2 Si at 1.68 Å and 1 Ge at 2.04 Å", "Bader_charge_in_r²SCAN_e": -2.15, "against": "the line of N in the perfect crystal", "shift_eV": {"r²SCAN": -2.56, "HSE06": -2.59, "PBEsol": -2.49}, "agreement_between_methods": "The three methods agree on the sign. They span 0.10 eV, or 4% of their mean size.", "parts_in_r²SCAN_eV": {"initial_state": -2.12, "screening": -0.44}, "alignment_and_images_included_in_r²SCAN_eV": -1.07, "reference_sites_in_r²SCAN": [{"neighbours": "3 Si at 1.72 to 1.73 Å", "Bader_charge_e": -2.33}]}], "structure_in_r²SCAN": {"shape": "One Ge lies between the sites, with 1 O at 1.83 Å and 2 N at 2.03 to 2.04 Å. A 4-fold site of Si is empty, 1.42 Å from the Ge.", "largest_force_eV_per_Å": 0.03, "triplet_above_the_closed_shell_at_this_structure_and_k_point_eV": 3.84, "nearest_and_most_shifted_atoms": {"columns": "atom, x, y and z (Å from the defect's middle), Bader charge (e), and initial-state shift (eV; Ge 2p, N 1s, O 1s and Si 2p) from its own site in the perfect crystal, or for one of the defect's own atoms from its reference", "rows": ["Ge1 -0.375 0.564 -0.206 +1.21 -3.11", "N2 1.297 0.799 0.924 -2.16 -2.12", "N3 0.624 -0.575 -1.573 -2.15 -2.12", "N4 0.756 -2.163 0.974 -2.23 -3.93", "O5 -1.363 -0.572 0.826 -1.50 -2.33", "N6 1.433 2.126 -1.508 -2.33 -1.11", "Si7 1.756 2.251 0.209 +3.14 -1.44", "Si8 -2.872 -0.639 0.292 +3.13 -1.54", "Si9 0.375 -2.139 -2.144 +3.15 -1.51", "Si10 1.615 0.510 2.545 +3.15 -1.51", "Si11 0.356 -2.218 2.537 +3.14 -2.31", "Si12 1.682 0.547 -2.234 +3.14 -1.50", "Si13 1.639 -3.290 0.237 +3.14 -2.40", "O14 -1.161 3.027 -2.048 -1.66 -0.98", "N15 0.726 -0.715 3.372 -2.33 -1.52", "N16 -3.148 -0.729 -1.421 -2.34 -0.87"]}, "references": {"Ge_Si(0)": "One Ge lies on a 4-fold site of Si, with 1 O at 1.75 Å and 3 N at 1.81 to 1.82 Å."}, "primitive_cell_Å": ["0.0000 0.0000 4.8559", "4.4423 2.7505 0.0000", "-4.4423 2.7505 0.0000"], "supercell_matrix": [[-2, 2, 1], [-2, -2, -1], [0, -2, 1]], "nearest_image_Å": 13.5}, "run_times": ["r²SCAN relaxation in VASP, with core levels and a triplet's single point, 2 runs (160 atoms): 929 to 2,922 s each on 16 vCPUs (AMD EPYC).", "r²SCAN relaxation of the perfect cell in VASP, with core levels (160 atoms): 454 s on 16 vCPUs (Intel Xeon).", "r²SCAN single point in VASP, and its Bader charges in critic2, 3 runs (160 atoms): 451 to 700 s each on 16 vCPUs (AMD EPYC, Intel Xeon).", "r²SCAN single points without a core hole and with each, in VASP, from a semilocal warm-up, 4 runs (160 atoms): 270 to 1,349 s each on 16 vCPUs (AMD EPYC, Intel Xeon).", "HSE06 single point without a core hole, in VASP, from a semilocal warm-up, 3 runs (160 atoms): 758 to 1,255 s each on 16 vCPUs (AMD EPYC).", "HSE06 single point with a core hole, in VASP, from a semilocal warm-up, 6 runs (160 atoms): 750 to 1,199 s each on 16 vCPUs (AMD EPYC, Intel Xeon).", "PBEsol single points without a core hole and with each, in VASP, from a semilocal warm-up, 4 runs (160 atoms): 171 to 428 s each on 16 vCPUs (AMD EPYC).", "PBEsol single point without a core hole, in VASP, from a semilocal warm-up (160 atoms): 82 s on 16 vCPUs (Intel Xeon)."]}